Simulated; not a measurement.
{"formula": "DyPtP", "space_group": "P-6m2", "property": "surface energy and work function", "of": {"face": "(0 0 0 1)", "termination": "half a plane of Dy, with PtP at 1.94 Å beneath it as cut"}, "method": {"name": "r²SCAN on a slab", "program": "our DFT code", "known_error": "In our r²SCAN tests, work functions were 0.2 eV too low on average and up to 0.7 (37 faces of 16 crystals), and five elements' mean surface energies within 21% of measurement; compounds' are untested."}, "notes": ["The surface stress is rough: in our test on one face of a metal, it went from 0.8 to 1.9 N/m with the mesh and the thickness.", "The cut leaves half of one plane on each side, and a face that ends in a whole plane can have very different values.", "The cut breaks 20.6 Dy–P (3.06 Å) and 20.6 Dy–Pt (3.06 Å) bonds per nm², for the two new faces together.", "The slab is bare and stoichiometric. A learned potential (PET-OMat) chose its cut and starting positions, from which r²SCAN relaxed it. A reconstruction may have been missed, and no other thickness was tried.", "The values leave out spin–orbit coupling.", "The remaining notes are on the crystal's structure and ground state.", "Dy is calculated as trivalent, with its 4f electrons held in the core, so their moment and levels are left out. Its PAW file is pslibrary's, regenerated with an added f projector that was set by agreement with VASP.", "The ground state's values with spin–orbit coupling are our DFT code's without it, plus the changes that VASP finds in r²SCAN, since our DFT code can't add it with our PAW files that hold 4f electrons in the core."], "caution": "The crystal's structure or ground state is in some doubt; see the notes after the results.", "structure": {"cell": {"a": 4.1, "c": 3.888}, "sites": [["Dy", "1a", 0, 0, 0], ["Pt", "1d", "1/3", "2/3", 0.5], ["P", "1f", "2/3", "1/3", 0.5]], "relaxed_in": "r²SCAN", "starting_structure": "a calculated one from the Materials Project", "slab": {"atoms": 24, "thickness_A": 15.6, "surface_cell": {"a": 4.1, "b": 7.1, "gamma": 90.0}}}, "values": {"surface_energy_J_per_m2": 1.7, "work_function_eV": 2.3, "tensile_surface_stress_averaged_over_directions_N_per_m": -0.7, "outer_atoms_move_out_from_slab_middle_A": {"Dy": -0.42}}, "ground_state": {"method": "r²SCAN", "program": "our DFT code", "energy_above_hull_meV_per_atom": 0, "magnetic_order_without_4f_moments": "none"}, "notes_on_the_results": {"notes": ["The remaining notes are on the crystal's structure and ground state.", "Only estimates put some other structures of this formula higher, so one may still be lower. They rest on stored DFT results in VASP's r²SCAN, shifted by a fit to the scale of our DFT code's r²SCAN. Only the shift depends on structures that a learned potential relaxed."]}, "run_times": {"this_property": ["The learned potential PET-OMat, first guess at the structure, which DFT may not use (3 atoms): 8 s on 4 vCPUs (AMD EPYC).", "The learned potential PET-OMat, screening and relaxations of candidate slabs, 3 runs (at most 112 atoms): from 17 s (1 face) to 2.3 min (12 faces) on 16 vCPUs (AMD EPYC), summing to 3.2 min.", "Our DFT code, r²SCAN relaxation in a fixed cell, 4 runs (cell with vacuum): from 19 s (12 atoms, 90 k-points, 5 steps) to 57 s (24 atoms, 54 k-points, 6 steps) on 16 vCPUs (AMD EPYC), summing to 2.4 min.", "Our DFT code, r²SCAN single point, 5 runs: from 18 s (6 atoms, 1,904 k-points) to 48 s (24 atoms, 112 k-points, cell with vacuum) on 16 vCPUs (AMD EPYC), summing to 2.4 min.", "Our DFT code, r²SCAN single point, 2 runs (3 atoms): 36 s (3,724 k-points) and 82 s (4,900 k-points) on 4 vCPUs (AMD EPYC).", "Together these used 2.3 vCPU-hours.", "These runs were for 4 cuts of its faces together."]}}